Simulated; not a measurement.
{"formula": "La2RuIrGe4", "space_group": "Amm2", "property": "optical response and colour of a metal", "method": {"name": "r²SCAN", "program": "dft", "known_error": "In our tests on 21 metals, its reflectance near 633 nm missed the measured one by 4 percentage points in the median, but by 19 to 28 in copper, TiN and AuAl₂, and in an earlier test by 38 in VN."}, "notes": ["The spectrum is that of independent particles, without local fields or spin–orbit coupling. The free electrons' damping isn't calculated, but taken as 0.1 eV. The transitions between bands are smeared by 0.1 eV, and their lifetimes, which would smooth peaks and dips, are left out.", "A reflectance is a flat surface's at normal incidence, and the colour is that of its mirror reflection in daylight. They and ε are means over polarisations. The film is free-standing and has that mean ε, and the sunlight is AM1.5G. The sphere is far smaller than the wavelength, and a value for a range is a mean over photon energy.", "r²SCAN misplaces the f levels of La, so the transitions from or to them are unreliable.", "The lowest plasmon is taken as the first energy at which ε₁ rises through zero with an ε₂ under 2, or under 5 if that zero is sharp. The strongest peak of energy loss can lie far higher. Over 8 eV ε₁ often grazes zero, so the plasmon can be many eV wide, and another zero could have counted. Its energy hasn't been tested against measurement."], "structure": {"cell": {"a": 4.368, "b": 4.409, "c": 17.319}, "sites": [["La", "2a", 0, 0, 0], ["La", "2b", 0.5, 0, 0.2179], ["Ru", "2a", 0, 0, 0.7889], ["Ir", "2b", 0.5, 0, 0.4291], ["Ge", "2a", 0, 0, 0.3575], ["Ge", "2a", 0, 0, 0.6507], ["Ge", "2b", 0.5, 0, 0.5681], ["Ge", "2b", 0.5, 0, 0.8579]], "relaxed_in": "r²SCAN", "starting_structure": "a calculated one from the Open Quantum Materials Database"}, "values": {"unscreened_plasma_energy_of_free_electrons_eV": 4.21, "least_unscreened_plasma_energy_over_polarisations_eV": 2.47, "polarisation_of_plasmon_and_onset": "along a", "lowest_plasmon_eV": 15.17, "interband_onset_eV": null, "reflectance_percent": {"450 nm": 39, "550 nm": 45, "633 nm": 50, "650 nm": 51}, "permittivity_at_633_nm": {"ε1": -1.4, "ε2": 13}, "interband_ε2": {"0.5 eV": 52, "0.75 eV": 34, "1 eV": 28, "1.25 eV": 17, "1.5 eV": 18, "2 eV": 13, "3 eV": 10, "5 eV": 9.5}, "plasmonic_quality_−ε1/ε2_at_633_nm": 0.1, "colour_CIELAB": {"L*": 73, "a*": 1, "b*": 6, "C*": 6}, "sunlight_absorbed_by_an_opaque_piece_percent": 45, "daylight_through_a_10_nm_film_percent": 35, "width_of_hyperbolic_range_eV": 0.0, "absorption_of_a_small_sphere_in_water_um2_per_um3": {"400 to 700 nm": 19, "700 to 1350 nm": 7.2}, "mean_interband_ε2_from_800_to_2500_nm": 27}, "ground_state": {"method": "r²SCAN", "program": "dft", "energy_above_hull_meV_per_atom": 38, "magnetic_order": "none"}, "notes_on_the_results": {"notes": ["The free electrons' plasma energy is 4.21 eV (5.0 along a, 4.7 along b and 2.5 along c). The plasmon is given for light polarised along a, where the crystal conducts best. That polarisation's ε₁ first rises through zero at 2.72 eV, but with an ε₂ of 10 that is too damped to count as a plasmon. The lowest zero that is sharp, or has little loss, is the plasmon at 15.17 eV.", "For light polarised along a, the ε₂ of the transitions between bands is already over 1 at 0.3 eV, the lowest energy that is looked at, so no onset is given. A clear window, in which it stays under 1 just above the plasmon, is looked for only where the plasmon lies under 5 eV.", "At 633 nm, by axis, ε is −4.0 + 13i along a, −0.97 + 10i along b and 0.76 + 17i along c. Depending on the polarisation, it reflects 54% along a, 45% along b and 50% along c, a contrast of 9 points.", "The absorption of a small sphere of it in water has no strong, clear peak between 0.5 and 5 eV, but rises to 47 μm² per μm³ by 5 eV. The sphere's plasmon needs ε₁ near −3.5 and a small ε₂.", "From 4.05 eV to 5.62 eV, ε₁ is negative for one polarisation and positive for another, and that is the widest of several such stretches. But to count as hyperbolic it has to be larger in size than ε₂ in both, and no such range is 0.05 eV wide. Within that stretch it comes nearest at 4.68 eV, where ε is 0.48 + 9.6i along a, 2.6 + 9.7i along b and −1.5 + 10i along c."]}, "run_times": {"this_property": ["r²SCAN single point with independent-particle optics (8 atoms, 384 k-points, 192-point k-mesh for the optics, 140 bands, k·p interpolation between the k-points): 2.0 min on 4 vCPUs (AMD EPYC)."]}}